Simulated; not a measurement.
{"formula": "Tl3NiMn2Cl9", "space_group": "P-3m1", "property": "band gap", "method": {"name": "HSE06, without phonons or spin–orbit coupling, but for the values that name the coupling", "program": "dft", "known_error": "In our tests on 44 magnetic insulators of 3d metals, HSE06 missed the measured gap, mostly an edge of absorption, by 0.7 eV on average, and was usually too wide."}, "notes": ["Whether the gap is direct is judged in the zone of the magnetic cell, which is twice as large as the crystal's primitive cell and folds its bands.", "Excitations within a partly filled d shell can absorb light far below this gap.", "That is with the moments along c, and is only an estimate, since a magnet's band edges may be other states in the two methods.", "The remaining notes are on the crystal's structure and ground state.", "r²SCAN+U can choose the wrong magnetic order, or give one to a crystal that really has none."], "values": {"band_gap_eV": 3.72, "gap_type": "direct", "least_direct_gap_eV": 3.72, "band_gap_with_spin_orbit_eV": 3.7, "sizes_of_the_largest_moments_within_atomic_spheres_μB": {"Mn": 4.44, "Ni": 1.66}}, "structure": {"cell": {"a": 7.014, "c": 8.596}, "sites": [["Tl", "1a", 0, 0, 0], ["Tl", "2d", "1/3", "2/3", 0.3371], ["Ni", "1b", 0, 0, 0.5], ["Mn", "2d", "1/3", "2/3", 0.8285], ["Cl", "3e", 0.5, 0, 0], ["Cl", "6i", 0.163, 0.837, 0.6619]], "relaxed_in": "r²SCAN+U (U = 2.4 eV on Ni and 1.7 eV on Mn)", "starting_structure": "a calculated one from the Alexandria database"}, "ground_state": {"method": "r²SCAN+U", "program": "dft", "energy_above_hull_meV_per_atom": 20, "band_gap_eV": 2.8, "band_gap_with_spin_orbit_eV": 2.78, "magnetic_order": "antiferromagnetic"}, "notes_on_the_results": {"notes": ["The gap with spin–orbit coupling is HSE06's, less the 0.02 eV that the coupling takes from the gap in r²SCAN+U on this structure."]}, "run_times": {"this_property": ["HSE06 single point with band energies (30 atoms, 9 k-points, bands at 4 k-points, spin-polarised): 68 s on 32 vCPUs (Intel Xeon)."]}}